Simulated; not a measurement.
{"formula": "Ir2MnGa", "space_group": "P4/mmm", "property": "plasma frequency and Fermi velocity", "method": {"name": "r²SCAN", "program": "The DFT code and BoltzTraP2 26.3.1", "known_error": "In our tests on 28 metals, its plasma frequencies missed the measured ones by 13% in the median and were mostly too high, most of all in the magnets Fe and FeSn, at 1.7 and 2.6 times the measured."}, "notes": ["BoltzTraP2 interpolated the bands from 440 irreducible k-points. The sums over the Fermi surface are at 300 K, without spin–orbit coupling, averaged over magnetic domains. The plasma frequency is Drude's, unscreened. All electrons are taken to have one mean free path λ, which isn't calculated. Correlations that make electrons heavier are left out.", "These are the figures of the magnetic order that is given, and can change much with that order.", "The remaining notes are on the crystal's structure and ground state.", "A non-collinear magnetic order, of which none was calculated, may be lower.", "r²SCAN can give a metal moments that are too large, or that the real one lacks, and can choose the wrong order."], "caution": "The crystal's structure or ground state is in some doubt; see the notes after the results.", "values": {"plasma_frequency_eV": 2.92, "rms_fermi_velocity_1e5_m_per_s": 3.42, "resistivity_times_mean_free_path_1e-16_ohm_m2": 21.8, "lowest_plasma_frequency_eV": 2.43, "highest_plasma_frequency_eV": 3.71, "resistivity_times_mean_free_path_along_best_axis_1e-16_ohm_m2": 13.3, "resistivity_times_mean_free_path_along_worst_axis_1e-16_ohm_m2": 32.2}, "structure": {"cell": {"a": 4.262, "c": 3.055}, "sites": [["Ir", "2e", 0, 0.5, 0.5], ["Mn", "1a", 0, 0, 0], ["Ga", "1c", 0.5, 0.5, 0]], "relaxed_in": "r²SCAN", "starting_structure": "a calculated one from the Open Quantum Materials Database"}, "ground_state": {"method": "r²SCAN", "program": "dft", "energy_above_hull_meV_per_atom": 22, "magnetic_order": "antiferromagnetic"}, "notes_on_the_results": {"notes": ["The plasma frequency is 2.43 eV in the ab plane and 3.71 along c, with a root mean square of 2.92. On their own k-mesh, these sums have 0.39 states per eV and atom at the Fermi level.", "The resistivity times λ is 32.2 × 10⁻¹⁶ Ω m² in the ab plane and 13.3 along c, with a harmonic mean of 21.8.", "The remaining notes are on the crystal's structure and ground state.", "The crystal lies 22 meV per atom above another structure of this formula, one from the Materials Project in space group Fm-3m.", "In its magnetic order, a distortion shifts atoms by up to 0.02 Å, which is averaged out in the structure that is given."]}, "run_times": {"this_property": ["r²SCAN single point with band energies, 6 runs (16 atoms, 1,024 k-points, spin-polarised): from 68 s (bands at 320 k-points) to 3.7 min (bands at 220 k-points) on 16 vCPUs, summing to 11 min.", "BoltzTraP2, band interpolation and Boltzmann transport, 3 runs (16 atoms, 18 bands): from 6 s (80 irreducible k-points) to 8 s (440 irreducible k-points) on 4 vCPUs (AMD EPYC), summing to 20 s.", "Together these used 3.1 vCPU-hours."]}}